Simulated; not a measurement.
{"material": "amorphous P₀.₆Al₀.₄O₂.₁ on GaN", "family": "amorphous insulators on GaN and silicon carbide", "design": {"channel": "GaN", "host": "P", "guest": "Al", "share": 0.4, "nitrogen": 0}, "what": "one cell of amorphous P₀.₆Al₀.₄O₂.₁", "formula": "Al15O80P23", "method": "Quenched from the melt with the learned potential PET-MAD, which also gave the vibrations, and relaxed with its cell in r²SCAN (our DFT code). The gap with vibrations is from one snapshot, so its difference from the gap at rest is noisy. A gap is at Γ. It passes over one filled level for every 20 anions, and up to as many empty ones that are spread over fewer than ten atoms. The optical permittivity is from r²SCAN in VASP.", "check_against_measurements": {"summary": "Barriers for holes were compared with 18 photoemission values from three groups, mostly of simple oxides on GaN. A change of insulator within one group's values was 0.63 eV off, against 1.03 eV for predicting no change, but among the metal oxides alone it was hardly better than predicting no change. Barriers for electrons failed the same check (1.6 eV off, no better than no change), and oxynitrides, the interface's own dipole and the other properties are unchecked.", "properties": {"barrier for holes": {"bar": "missed, with an error in a change of 0.63 eV, where 0.5 was allowed and predicting no change gives 1.03", "least_change_taken_as_resolved": "0.65 eV"}}, "failed": {"barrier for electrons": "an error in a change of 1.63 eV, against a bar of 0.50 and 1.60 for predicting no change"}}, "known_limit": "Against 12 measured cases on GaN and SiC, ten of this method's conduction edges were within about 0.8 eV, as often high as low. MgO's was about 3 eV too low, and that of an oxide of Al and Ti 1.5 eV too high. So a change in the barrier for electrons between insulators was no better than predicting none.", "caveats": ["By our own rule, a cell is partly crystallised if its cations' strongest Bragg peak is over half a perfect crystal's. Glassy ones have 0.15 to 0.4 of it, and some lie between.", "The hybrid's gaps of these glasses can miss those of real films by about 2 eV either way. Silica's is 9.9 eV against a measured 8.9 (Afanas'ev and Stesmans, 2000), and MgO's barriers on GaN are 2.3 eV for holes and 0.1 for electrons, against a measured 1.2 and 2.8 (Supardan and colleagues, 2019)."], "quench_ps": 13.8, "partly_crystallised": false, "density_g_cm3": 1.956, "optical_permittivity_zz": 1.939, "gap_ev": {"r2scan": 5.021, "hse06": 6.092, "dielectric_dependent_pbe0": 9.628, "dielectric_dependent_pbe0_with_vibrations": 8.855}, "cations": {"Al": {"anions_around": 4.067, "median_bond_angstrom": 1.77}, "P": {"anions_around": 4.0, "median_bond_angstrom": 1.535}}, "largest_force_left_ev_angstrom": 0.045, "structure_from_learned_potential": {"lattice_angstrom": [[12.668, 0.0, 0.0], [0.0, 12.668, 0.0], [0.0, 0.0, 12.668]], "sites_fractional": [["O", 0.3593, 0.0174, 0.3122], ["O", 0.2018, 0.633, 0.1582], ["O", 0.708, 0.9568, 0.8197], ["O", 0.4038, 0.6497, 0.294], ["P", 0.5599, 0.3636, 0.6334], ["P", 0.0592, 0.353, 0.4001], ["Al", 0.6351, 0.9975, 0.5149], ["P", 0.9365, 0.7795, 0.9822], ["O", 0.5557, 0.1102, 0.4881], ["O", 0.8647, 0.8129, 0.2698], ["O", 0.8898, 0.441, 0.1358], ["P", 0.9957, 0.9892, 0.9035], ["O", 0.8253, 0.128, 0.3112], ["O", 0.5594, 0.4758, 0.878], ["Al", 0.454, 0.5103, 0.8038], ["P", 0.9012, 0.0905, 0.2201], ["Al", 0.7712, 0.8965, 0.2081], ["O", 0.6297, 0.7505, 0.3086], ["O", 0.4099, 0.9618, 0.1317], ["Al", 0.0444, 0.1117, 0.3899], ["O", 0.1943, 0.5752, 0.848], ["Al", 0.277, 0.6681, 0.7704], ["O", 0.4483, 0.1526, 0.6515], ["P", 0.4647, 0.5924, 0.2143], ["O", 0.0038, 0.4829, 0.8865], ["O", 0.5486, 0.5162, 0.2583], ["P", 0.4717, 0.1803, 0.5325], ["O", 0.4054, 0.633, 0.7794], ["O", 0.3719, 0.1778, 0.4721], ["O", 0.3226, 0.9529, 0.9519], ["O", 0.129, 0.2879, 0.1802], ["O", 0.224, 0.6571, 0.6434], ["O", 0.1905, 0.8214, 0.0372], ["Al", 0.9032, 0.4944, 0.2672], ["O", 0.4074, 0.5468, 0.1194], ["O", 0.5851, 0.2763, 0.7173], ["O", 0.0554, 0.6817, 0.5317], ["O", 0.923, 0.1788, 0.144], ["O", 0.6971, 0.395, 0.1391], ["P", 0.218, 0.3173, 0.2479], ["P", 0.1011, 0.6565, 0.6344], ["P", 0.65, 0.7118, 0.1844], ["O", 0.0023, 0.3437, 0.7434], ["O", 0.1729, 0.0901, 0.4152], ["O", 0.9371, 0.0786, 0.4714], ["O", 0.6997, 0.6354, 0.8286], ["O", 0.012, 0.2873, 0.9335], ["O", 0.6548, 0.9418, 0.2767], ["P", 0.2359, 0.4674, 0.8923], ["O", 0.2796, 0.4165, 0.2196], ["P", 0.5025, 0.1879, 0.7624], ["P", 0.7622, 0.4641, 0.6539], ["O", 0.7816, 0.2138, 0.486], ["O", 0.0674, 0.7154, 0.7374], ["O", 0.5383, 0.6853, 0.1468], ["O", 0.5138, 0.3, 0.5366], ["O", 0.7556, 0.0157, 0.4581], ["O", 0.6178, 0.9724, 0.6476], ["P", 0.0377, 0.3724, 0.855], ["Al", 0.2892, 0.1297, 0.3666], ["O", 0.7853, 0.7736, 0.7138], ["P", 0.8254, 0.1162, 0.4428], ["O", 0.8623, 0.435, 0.5999], ["P", 0.2748, 0.8343, 0.9557], ["O", 0.0104, 0.247, 0.3762], ["O", 0.06, 0.3754, 0.5185], ["O", 0.887, 0.6116, 0.7734], ["O", 0.9451, 0.6301, 0.2535], ["O", 0.749, 0.4318, 0.7671], ["P", 0.584, 0.8637, 0.333], ["O", 0.4857, 0.4454, 0.6715], ["O", 0.983, 0.8926, 0.996], ["O", 0.0078, 0.4416, 0.339], ["P", 0.3707, 0.9225, 0.2436], ["Al", 0.9252, 0.2089, 0.0085], ["O", 0.743, 0.5877, 0.6427], ["O", 0.7833, 0.4792, 0.328], ["Al", 0.6884, 0.5035, 0.8777], ["O", 0.9314, 0.9419, 0.8111], ["O", 0.8168, 0.2974, 0.0132], ["O", 0.2986, 0.2282, 0.2723], ["O", 0.387, 0.7981, 0.0119], ["O", 0.7485, 0.1158, 0.6983], ["P", 0.4286, 0.9184, 0.0143], ["Al", 0.0003, 0.4243, 0.6297], ["P", 0.9478, 0.7421, 0.217], ["Al", 0.6821, 0.4875, 0.2414], ["Al", 0.0225, 0.61, 0.8216], ["Al", 0.2702, 0.5213, 0.1314], ["O", 0.7729, 0.4862, 0.9829], ["O", 0.2277, 0.4669, 0.0103], ["O", 0.3425, 0.44, 0.8488], ["O", 0.1791, 0.3469, 0.3695], ["Al", 0.8142, 0.8711, 0.8117], ["O", 0.0563, 0.7928, 0.2176], ["O", 0.8393, 0.0033, 0.161], ["P", 0.7822, 0.6581, 0.745], ["O", 0.4267, 0.2254, 0.8381], ["O", 0.9073, 0.742, 0.0963], ["O", 0.5735, 0.0952, 0.796], ["O", 0.4696, 0.8584, 0.2854], ["O", 0.1089, 0.0035, 0.888], ["Al", 0.1837, 0.7626, 0.1686], ["O", 0.2786, 0.8501, 0.2334], ["O", 0.2594, 0.7874, 0.8496], ["O", 0.5767, 0.8863, 0.4489], ["O", 0.0095, 0.6986, 0.9361], ["P", 0.6739, 0.0364, 0.736], ["O", 0.9315, 0.0817, 0.9503], ["O", 0.8314, 0.7909, 0.9251], ["P", 0.7959, 0.4029, 0.0686], ["O", 0.5321, 0.9446, 0.975], ["O", 0.1636, 0.3767, 0.8473], ["O", 0.0021, 0.0494, 0.27], ["O", 0.72, 0.6179, 0.1862], ["O", 0.6658, 0.4097, 0.5902], ["O", 0.6954, 0.807, 0.1289], ["O", 0.062, 0.5391, 0.6773]]}, "structure_after_r2scan": {"lattice_angstrom": [[12.931, 0.053, -0.109], [0.053, 12.375, -0.205], [-0.109, -0.205, 12.72]], "sites_fractional": [["O", 0.358, 0.0151, 0.3291], ["O", 0.2048, 0.6346, 0.1569], ["O", 0.7161, 0.9552, 0.8125], ["O", 0.4205, 0.6463, 0.291], ["P", 0.5592, 0.3644, 0.6419], ["P", 0.054, 0.355, 0.3989], ["Al", 0.6355, 0.0029, 0.507], ["P", 0.9375, 0.7757, 0.9829], ["O", 0.5488, 0.1131, 0.4864], ["O", 0.8637, 0.8253, 0.2627], ["O", 0.8963, 0.4505, 0.1328], ["P", 0.0032, 0.983, 0.9082], ["O", 0.8206, 0.1324, 0.3058], ["O", 0.5612, 0.4897, 0.8907], ["Al", 0.4564, 0.5182, 0.815], ["P", 0.893, 0.0948, 0.2129], ["Al", 0.7656, 0.9004, 0.1974], ["O", 0.6278, 0.7528, 0.2962], ["O", 0.3857, 0.9808, 0.139], ["Al", 0.0381, 0.1095, 0.3821], ["O", 0.1998, 0.5737, 0.8545], ["Al", 0.2745, 0.669, 0.7785], ["O", 0.451, 0.1463, 0.6547], ["P", 0.4714, 0.5844, 0.2066], ["O", 0.0136, 0.475, 0.888], ["O", 0.5548, 0.5031, 0.2421], ["P", 0.4654, 0.1793, 0.5378], ["O", 0.4017, 0.6396, 0.7888], ["O", 0.3631, 0.1773, 0.4837], ["O", 0.3083, 0.9698, 0.9565], ["O", 0.1283, 0.2776, 0.1825], ["O", 0.2171, 0.6513, 0.6533], ["O", 0.1869, 0.8294, 0.0424], ["Al", 0.9023, 0.4996, 0.2678], ["O", 0.4052, 0.5369, 0.1173], ["O", 0.5817, 0.2758, 0.7239], ["O", 0.0528, 0.6686, 0.5373], ["O", 0.9146, 0.1877, 0.1431], ["O", 0.7114, 0.3898, 0.1255], ["P", 0.2136, 0.3142, 0.2521], ["P", 0.0972, 0.6489, 0.6411], ["P", 0.6488, 0.7079, 0.1745], ["O", 0.0116, 0.3283, 0.745], ["O", 0.1643, 0.0895, 0.4101], ["O", 0.9329, 0.0784, 0.4619], ["O", 0.7022, 0.6398, 0.8238], ["O", 0.0338, 0.2792, 0.9361], ["O", 0.6515, 0.947, 0.2654], ["P", 0.2431, 0.464, 0.8937], ["O", 0.2711, 0.4153, 0.2231], ["P", 0.5051, 0.1831, 0.7663], ["P", 0.7612, 0.4518, 0.6599], ["O", 0.7835, 0.2198, 0.484], ["O", 0.0598, 0.7119, 0.7418], ["O", 0.5409, 0.6745, 0.1345], ["O", 0.5032, 0.3027, 0.5469], ["O", 0.7523, 0.0195, 0.4491], ["O", 0.6296, 0.9755, 0.6387], ["P", 0.051, 0.3627, 0.855], ["Al", 0.2823, 0.1291, 0.3756], ["O", 0.7965, 0.7682, 0.7097], ["P", 0.8233, 0.1193, 0.4363], ["O", 0.8604, 0.4147, 0.6131], ["P", 0.2648, 0.8474, 0.9593], ["O", 0.0056, 0.2478, 0.3689], ["O", 0.054, 0.374, 0.5181], ["O", 0.8859, 0.6005, 0.7791], ["O", 0.9412, 0.638, 0.2586], ["O", 0.7413, 0.4273, 0.7725], ["P", 0.5822, 0.869, 0.3199], ["O", 0.4958, 0.4555, 0.6827], ["O", 0.9849, 0.8902, 0.9999], ["O", 0.0048, 0.4471, 0.3413], ["P", 0.3656, 0.9267, 0.2472], ["Al", 0.9395, 0.2137, 0.01], ["O", 0.7484, 0.5778, 0.6426], ["O", 0.785, 0.4758, 0.3222], ["Al", 0.688, 0.5108, 0.8811], ["O", 0.9376, 0.9389, 0.8142], ["O", 0.838, 0.3081, 0.996], ["O", 0.2944, 0.2266, 0.2816], ["O", 0.3785, 0.8148, 0.0136], ["O", 0.7519, 0.1236, 0.7053], ["P", 0.4127, 0.9395, 0.0213], ["Al", 0.9978, 0.4115, 0.635], ["P", 0.946, 0.7486, 0.2157], ["Al", 0.6876, 0.4807, 0.2322], ["Al", 0.0204, 0.6027, 0.8226], ["Al", 0.2706, 0.518, 0.133], ["O", 0.779, 0.498, 0.9812], ["O", 0.2324, 0.4581, 0.0105], ["O", 0.3492, 0.4396, 0.8525], ["O", 0.1719, 0.3494, 0.3711], ["Al", 0.8218, 0.8694, 0.8093], ["O", 0.0539, 0.7961, 0.2161], ["O", 0.8296, 0.0088, 0.1494], ["P", 0.7867, 0.6528, 0.7444], ["O", 0.4316, 0.2183, 0.844], ["O", 0.9071, 0.7392, 0.0947], ["O", 0.5794, 0.0906, 0.7942], ["O", 0.4712, 0.8641, 0.2677], ["O", 0.1148, 0.9889, 0.8932], ["Al", 0.181, 0.7665, 0.1693], ["O", 0.2783, 0.849, 0.2382], ["O", 0.2508, 0.7939, 0.8541], ["O", 0.5746, 0.8924, 0.4357], ["O", 0.0103, 0.6921, 0.939], ["P", 0.6811, 0.0383, 0.7329], ["O", 0.9466, 0.082, 0.9553], ["O", 0.8362, 0.7894, 0.9223], ["P", 0.8077, 0.4101, 0.0599], ["O", 0.5135, 0.9728, 0.9893], ["O", 0.1735, 0.371, 0.842], ["O", 0.9921, 0.0486, 0.2601], ["O", 0.7208, 0.6144, 0.1815], ["O", 0.6649, 0.3987, 0.5947], ["O", 0.6929, 0.8032, 0.1192], ["O", 0.0595, 0.5298, 0.6847]]}, "run_times": ["r²SCAN and HSE06 on the channel's crystal in our DFT code (4 atoms): 11 s on 16 vCPUs (Intel Xeon).", "melt, quench and vibrations of the glass with PET-MAD, 6 runs (118 atoms): 1,364 to 1,932 s each on 4 vCPUs (AMD EPYC, Intel Xeon).", "r²SCAN relaxation of the glass in our DFT code, 6 runs (118 atoms): 126 to 935 s each on 16 vCPUs (AMD EPYC, Intel Xeon).", "levels of the glass in our DFT code, once with HSE06 and twice with dielectric-dependent PBE0, 6 runs (118 atoms): 244 to 458 s each on 16 vCPUs (AMD EPYC, Intel Xeon).", "melt and quench of the insulator on the channel with PET-MAD, 10 runs (301 atoms): 722 to 1,872 s each on 16 vCPUs (AMD EPYC, Intel Xeon).", "r²SCAN relaxation of the stack in our DFT code, 10 runs (391 atoms): 508 to 863 s each on 16 vCPUs (AMD EPYC, Intel Xeon)."]}